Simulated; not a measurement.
{"step": "NiI* → Ni* + I*", "face": "Ni₂Al₃(10-11)", "about": "Part of a network of reactions for the thermal atomic layer deposition of Ni2Al3 on itself. The slab was cut from the crystal at rev-vdW-DF2's lattice (a = 4.023, c = 4.895 Å), and is 8.5 Å thick, with its lowest 56% of atoms held and Al outermost. In rev-vdW-DF2 it had the lowest surface energy of 27 endings of 9 low-index faces that aren't polar, each in its smallest cell, at chemical potentials midway between those of the film's equilibria with its two neighbouring solids. In rev-vdW-DF2's tests of this slab with Cl, CO and an adatom, a finer k-mesh than the energies' moved an energy of adsorption by up to 0.01 eV (0.9%), a wider cell (where the site was the same) by 0.01 eV (0.9%), and more held layers by 0.04 eV (2.9%), where the percentages are of those energies' mean size.", "method": "Plane-wave PAW DFT in our DFT code. rev-vdW-DF2 made the structures and vibrations, from starts that learned potentials proposed, and r²SCAN+rVV10, optB88-vdW and RPBE are single points on those structures. optB88-vdW is close kin to rev-vdW-DF2, so their agreement shows little, and RPBE has no dispersion, so it binds large fragments too weakly. A star marks what is adsorbed. Each fragment is alone in its cell on a clean face, where a film that grows is crowded and rough. Energies are electronic, with no zero-point energy unless they say so. The slab is Al60Ni30, with its lowest 50 atoms held, in a cell of 1.21 nm² by 25 Å, with a dipole correction. Its k-mesh is 2×2 shifted for structures and 3×3 for energies, which are extrapolated from a Gaussian smearing of 0.2 eV. Each energy had a search for lower electronic states. rev-vdW-DF2's also tested for a magnet, and the other methods have spin only where it found one. Wavenumbers are with the slab held still, so by the reduced mass the stretch of a bond to one of its atoms is too low, by up to about half where that atom is much the lighter. Reactants and products are each at their lowest found, and apart, from runs that aren't among those timed here. Atoms count as bonded within 1.22 times the sum of their covalent radii plus 0.1 Å, and hollows of different stacking aren't told apart.", "search": "The learned potential PET-MAD began 18 scans and 40 guesses with the bonds half made, and refined the lowest, which it also tried at 24 other places. Another learned potential climbed from 32 copies of the lowest tops. DFT tried 2 of the lowest paths, and a lower one may exist. Moves between sites and conformers are taken to be faster than the step. One calculator jumped between all these structures, which is the likely cause of any warning on its trajectory's energy.", "known_errors": ["Against 15 barriers of small molecules on Ru, Rh, Ir and NiAl, derived from measurements (three are those of functionals that match molecular beams, one of them RPBE), the mean absolute error was 0.41 eV (46% of the mean size) in rev-vdW-DF2, 0.50 (55%) in r²SCAN+rVV10, 0.35 (39%) in optB88-vdW and 0.16 (18%) in RPBE. On average rev-vdW-DF2 put the 7 from the gas 0.56 eV (77%) too low, the 5 splittings on the surface 0.29 eV (31%) too low and the 3 recombinations 0.28 eV (22%) too high. In rev-vdW-DF2, 29 differences between them of over 0.2 eV (0.87 on average) were 58% off, and 86% had the right sign. So rev-vdW-DF2 missed our pass mark (0.2 eV and 25%, with differences under 50% off and 85% right in sign). RPBE met it. Trends between faces are barely tested. No measured case had a halogen, a precursor or a large ligand, or was on Mo or a silicide.", "In all 26 whole reactions that were checked against tabulated enthalpies (of metal halides, carbonyls and RuO₄), all four methods put the way from the gaseous precursor to the film too far uphill, by a mean 1.6 to 1.9 eV a molecule (47% to 57% of the mean size). Their spread doesn't show this error, and how it's shared among the steps is unknown.", "A random 162 steps were searched again on PET-MAD alone, about three times as hard and from another seed. In rev-vdW-DF2 its top was over 0.1 eV lower (about 14% of a typical barrier) in 24, and that much higher in 11. Only 10 of the lower ones were converged saddles that lead to the products, and those were at most 0.5 eV lower.", "As a test of the program alone, VASP made r²SCAN+rVV10 single points on the same structures for 1099 steps of smaller fragments without spin. Its barriers differed from our DFT code's by a mean 0.004 eV (0.6% of their mean size), and by at most 0.03."], "outcome": "The top is a saddle that was converged on DFT's forces, with a negative curvature along its mode. DFT relaxations from its two sides gave the structures before and after it. Those could stop at 0.05 eV/Å, so either may be a shelf and no true minimum.", "top_above_the_reactants_eV": {"rev-vdW-DF2": 0.4, "r²SCAN+rVV10": 0.55, "optB88-vdW": 0.37, "RPBE": 0.42, "range": "0.18 eV, 41% of their mean size (0.18 eV without RPBE)"}, "reaction_energy_eV": {"rev-vdW-DF2": 0.26, "r²SCAN+rVV10": 0.4, "optB88-vdW": 0.24, "RPBE": 0.24, "range": "0.16 eV, 56% of their mean size (0.16 eV without RPBE)", "signs": "agree"}, "rates": {"about": "By transition-state theory, at kT/h over the highest in free energy of the top and the two sides, with no tunnelling, diffusion or count of equivalent paths. Where two fragments meet, a constant is per site, and is to be multiplied by both coverages. The adsorbate's atoms vibrate harmonically on a rigid slab, with imaginary modes and those under 50 cm⁻¹ raised to that, which understates the entropy of what is loosely bound.", "°C": [200, 300, 400], "forward": {"rev-vdW-DF2_zero_point_change_to_the_top_eV": -0.01, "rev-vdW-DF2_prefactor_over_the_top_at_300_°C_per_s": "1.6e+12", "log10_rate_constant_per_s": {"rev-vdW-DF2": [8.0, 8.7, 9.3], "r²SCAN+rVV10": [6.4, 7.4, 8.2], "optB88-vdW": [8.4, 9.0, 9.5], "RPBE": [7.8, 8.6, 9.1], "range": [2.0, 1.6, 1.3], "range_without_RPBE": [2.0, 1.6, 1.3]}}, "backward": {"rev-vdW-DF2_zero_point_change_to_the_top_eV": 0.0, "rev-vdW-DF2_prefactor_over_the_top_at_300_°C_per_s": "1.4e+12", "log10_rate_constant_per_s": {"rev-vdW-DF2": [10.7, 10.9, 11.1], "r²SCAN+rVV10": [10.6, 10.9, 11.1], "optB88-vdW": [10.8, 11.1, 11.2], "RPBE": [10.3, 10.6, 10.9], "range": [0.5, 0.5, 0.3], "range_without_RPBE": [0.2, 0.2, 0.1]}}}, "in_rev-vdW-DF2": {"apart": {"NiI*": "Ni to 4 Al; I to 1 Al", "Ni*": "Ni to 4 Al", "I*": "I to 2 Al"}, "along_the_path": {"before": {"eV_against_the_top_on_the_structures_mesh": -0.39, "parting_Ni1–I2_Å": 2.53, "bonded": "Ni to 4 Al; I to 1 Al"}, "top": {"eV_against_the_top_on_the_structures_mesh": 0.0, "parting_Ni1–I2_Å": 4.1, "bonded": "Ni to 4 Al; I to 1 Al"}, "after": {"eV_against_the_top_on_the_structures_mesh": -0.06, "parting_Ni1–I2_Å": 4.44, "bonded": "Ni to 4 Al; I to 2 Al"}}, "at_the_top": {"bonds_to_the_slab_Å": {"Ni1–Al(s)": [2.32, 2.35, 2.38, 2.38], "I2–Al(s)": [2.66]}, "bader_charge_e": -2.49, "bader_charges_e": {"Ni1": -1.78, "I2": -0.7}, "work_function_eV": {"clean": 3.87, "with_it": 4.26}, "largest_move_of_a_slab_atom_Å": 0.19, "wavenumbers_cm-1": "15i 28 111 148 165 192", "structure_Å": "Ni1 0.00 0.00 1.40; I2 -0.15 3.90 2.64; Al(s) -1.66 0.98 0.00; Al(s) 1.68 -1.02 0.05; Al(s) 0.98 1.63 0.03; Al(s) -0.96 -1.66 0.09; Al(s) 0.39 4.55 0.12"}}, "run_times": ["a search for a fragment's poses with the learned potential PET-MAD (92 atoms): 114 s on 16 vCPUs (Intel Xeon).", "a search for a step's saddles with the learned potential PET-MAD (92 atoms): 472 s on 16 vCPUs (Intel Xeon).", "rev-vdW-DF2 search for a saddle and its ends in our DFT code, with the learned potential PET-MAD choosing the steps (92 atoms): 788 s on 16 vCPUs (AMD EPYC).", "rev-vdW-DF2 relaxation of a slab in our DFT code (90 atoms): 31 s on 16 vCPUs (AMD EPYC).", "rev-vdW-DF2 single point on a slab in our DFT code, with a search for lower electronic states, 3 runs (90 to 92 atoms): 43 to 650 s each on 16 vCPUs (AMD EPYC, Intel Xeon).", "r²SCAN+rVV10 single point on a slab in our DFT code, with a search for lower electronic states, 2 runs (90 to 92 atoms): 135 to 211 s each on 16 vCPUs (AMD EPYC, Intel Xeon).", "optB88-vdW single point on a slab in our DFT code, with a search for lower electronic states, 2 runs (90 to 92 atoms): 32 to 55 s each on 16 vCPUs (AMD EPYC, Intel Xeon).", "RPBE single point on a slab in our DFT code, with a search for lower electronic states, 2 runs (90 to 92 atoms): 42 to 45 s each on 16 vCPUs (AMD EPYC).", "searches for saddles and their ends with a learned potential, and not DFT (92 atoms): 13 s on one shared H100.", "rev-vdW-DF2 force constants of an adsorbate by finite differences in our DFT code (92 atoms): 196 s on 16 vCPUs (Intel Xeon)."]}